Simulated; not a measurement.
{"formula": "K3Na2SnP3", "space_group": "Cmce", "property": "spin–orbit splittings at the band edges", "method": {"name": "r²SCAN with spin–orbit coupling", "program": "dft", "known_error": "In our tests on 11 semiconductors with no atom heavier than tellurium, r²SCAN's split-off energies were typically 5% under the measured ones (in Carrier and Wei, arXiv:cond-mat/0403409), while its gaps are usually too narrow, and its spin splittings have had only one test against measurement (Sakano et al., arXiv:1205.3005)."}, "notes": ["The bands, and so the gap, were made self-consistent with spin–orbit coupling, with no atom moved.", "The crystal has an inversion, which with time reversal keeps every level twofold, so no band's spins are split.", "Coordinates of k are in the reciprocal axes of the conventional cell.", "The remaining notes are on the crystal's structure and ground state.", "The gap in r²SCAN+rVV10 is typically 20 to 30% too narrow, by our tests."], "structure": {"cell": {"a": 19.827, "b": 6.617, "c": 14.904}, "sites": [["K", "8f", 0, 0.2359, 0.1802], ["K", "16g", 0.1673, 0.228, 0.8239], ["Na", "8d", 0.0808, 0, 0], ["Na", "8d", 0.2446, 0, 0], ["Sn", "8d", 0.4114, 0, 0], ["P", "8f", 0, 0.2043, 0.407], ["P", "16g", 0.1583, 0.2205, 0.604]], "relaxed_in": "r²SCAN+rVV10", "starting_structure": "a calculated one from the Materials Project"}, "values": {"r²SCAN_gap_without_the_coupling_eV": 1.51, "r²SCAN_gap_with_the_coupling_eV": 1.51, "valence_top_at": "zone-boundary point k = (1, 0, 0)", "conduction_bottom_at": "Γ", "valence_spin_splitting_meV": 0, "valence_spin_splitting_coefficient_α_eV_Å": 0, "conduction_spin_splitting_meV": 0, "conduction_spin_splitting_coefficient_α_eV_Å": 0}, "ground_state": {"method": "r²SCAN+rVV10", "program": "dft", "energy_above_hull_meV_per_atom": 0, "magnetic_order": "none"}, "notes_on_the_results": {"notes": ["Without the coupling, the conduction edge at Γ has three levels within 289 meV. With it, the second pair of levels there lies 285 meV higher than the first, and the third 287 meV higher. The closest fit to one threefold level has a split-off energy of 2.2 meV. That doesn't count as a value, since unrelated levels can fit so small an energy by chance.", "Without the coupling, the valence edge isn't a threefold level that lies clear of the other bands, so it gets no split-off energy."]}, "run_times": {"this_property": ["r²SCAN single point (36 atoms, 12 k-points): 25 s on 4 vCPUs (AMD EPYC).", "r²SCAN single point (36 atoms, 48 k-points): 17 s on 16 vCPUs (AMD EPYC).", "r²SCAN single point with band energies, 2 runs (36 atoms, 12 k-points): 20 s (bands at 23 k-points) and 27 s (bands at 59 k-points) on 16 vCPUs (AMD EPYC).", "r²SCAN+SOC single point with band energies (36 atoms, 12 k-points, with a search for the band edges over many further k-points): 46 s on 16 vCPUs (AMD EPYC).", "Together these used 31 vCPU-minutes."]}}